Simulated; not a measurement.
{"formula": "La12Cu6O25", "space_group": "C2", "property": "band gap", "method": {"name": "HSE06, without phonons or spin–orbit coupling", "program": "dft", "known_error": "In our tests on nine magnetic oxides of copper, HSE06's gap was always wider than the measured one, by 1.4 eV on average."}, "notes": ["Whether the gap is direct is judged in the zone of the magnetic cell, which is twice as large as the crystal's primitive cell and folds its bands.", "HSE06 can hold up moments and open a false gap in a compound of more than divalent copper that is really a metal.", "The remaining notes are on the crystal's structure and ground state.", "r²SCAN can choose the wrong magnetic order, or give one to a crystal that really has none."], "caution": "The crystal's structure or ground state is in some doubt; see the notes after the results.", "structure": {"cell": {"a": 12.121, "b": 12.961, "c": 7.688, "beta": 108.57}, "sites": [["La", "4c", 0.0033, 0, 0.2456], ["La", "4c", 0.0006, 0.7217, 0.749], ["La", "4c", 0.1605, 0.2214, 0.5827], ["La", "4c", 0.1615, 0.2249, 0.0783], ["La", "4c", 0.1629, 0.5051, 0.5845], ["La", "4c", 0.1654, 0.5087, 0.0892], ["Cu", "4c", 0.0004, 0.3679, 0.7494], ["Cu", "4c", 0.1684, 0.8625, 0.5836], ["Cu", "4c", 0.1686, 0.862, 0.0839], ["O", "2a", 0, 0.3689, 0], ["O", "2a", 0, 0.6205, 0], ["O", "2a", 0, 0.8539, 0], ["O", "2b", 0, 0.3518, 0.5], ["O", "2b", 0, 0.8658, 0.5], ["O", "4c", 0.0005, 0.1789, 0.7408], ["O", "4c", 0.0062, 0.5452, 0.3161], ["O", "4c", 0.1521, 0.0451, 0.0939], ["O", "4c", 0.1659, 0.8632, 0.8367], ["O", "4c", 0.1643, 0.3674, 0.3327], ["O", "4c", 0.1654, 0.3791, 0.8359], ["O", "4c", 0.1684, 0.8543, 0.3299], ["O", "4c", 0.1738, 0.6968, 0.5945], ["O", "4c", 0.1681, 0.0302, 0.572], ["O", "4c", 0.2264, 0.6793, 0.1119]], "relaxed_in": "r²SCAN", "starting_structure": "a calculated one from the Alexandria database"}, "values": {"band_gap_eV": 1.28, "gap_type": "direct", "least_direct_gap_eV": 1.28, "sizes_of_the_largest_moments_within_atomic_spheres_μB": {"Cu": 0.97, "O": 0.18}}, "ground_state": {"method": "r²SCAN", "program": "dft", "energy_above_hull_meV_per_atom": 40, "band_gap_eV": 0.19, "magnetic_order": "antiferromagnetic"}, "notes_on_the_results": {"notes": ["The remaining notes are on the crystal's structure and ground state.", "Against the structure on which the magnetic orders were first compared, the lowest one's relaxation strains the crystal by up to 1.2% and shifts atoms by up to 0.14 Å."]}, "run_times": {"this_property": ["HSE06 single point with band energies, 2 runs (86 atoms, 4 k-points, spin-polarised): 7.8 min (bands at 3 k-points) and 12 min (bands at 5 k-points) on 32 vCPUs (AMD EPYC)."]}}